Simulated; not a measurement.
{"formula": "Na2CaZrSi2O7F2", "space_group": "P2_1/c", "property": "point defect", "of": {"defect": "N on O's site", "site": ["O", "4e", 0.1253, 0.6507, 0.8382]}, "method": {"name": "HSE06 supercell at one k-point, with the atoms held where r²SCAN left them after a search in PBEsol, and corrected for its size", "program": "VASP 6.6.1, with our DFT code for the band gap and the permittivities, and pydefect 0.10.1 for the correction"}, "notes": ["Each charge's spin was chosen at a k-point that splits degenerate levels, and in PBEsol unless another came close there, so a higher one may be the true one. Only the nearest neighbours are listed, so longer bonds may be left out.", "The remaining notes are on the crystal's structure and ground state.", "The gap in r²SCAN is typically 20 to 30% too narrow, by our tests."], "caution": "Some of these results are doubtful; see the notes after them.", "values": {"host_band_gap_eV": 6.73, "stable_charges": [1, 0, -1], "transition_levels": [{"charges": "+1/0", "above_valence_band_eV": 1.21, "below_conduction_band_eV": 5.53}, {"charges": "0/-1", "above_valence_band_eV": 2.41, "below_conduction_band_eV": 4.32}]}, "structure": {"cell": {"a": 7.276, "b": 10.495, "c": 10.018, "beta": 89.93}, "sites": [["Na", "4e", 0.1139, 0.0743, 0.1182], ["Na", "4e", 0.3721, 0.5648, 0.3781], ["Ca", "4e", 0.1278, 0.7017, 0.1076], ["Zr", "4e", 0.3735, 0.197, 0.3892], ["Si", "4e", 0.097, 0.1193, 0.6697], ["Si", "4e", 0.3457, 0.6203, 0.8345], ["O", "4e", 0.1253, 0.6507, 0.8382], ["O", "4e", 0.1343, 0.5194, 0.226], ["O", "4e", 0.1625, 0.143, 0.5156], ["O", "4e", 0.1666, 0.2363, 0.7648], ["O", "4e", 0.381, 0.0245, 0.2861], ["O", "4e", 0.4126, 0.6464, 0.9859], ["O", "4e", 0.4221, 0.7285, 0.7333], ["F", "4e", 0.1331, 0.611, 0.5168], ["F", "4e", 0.3742, 0.1267, 0.9879]], "relaxed_in": "r²SCAN", "starting_structure": "a measured one from the Crystallography Open Database"}, "ground_state": {"method": "r²SCAN", "program": "our DFT code", "energy_above_hull_meV_per_atom": 0, "magnetic_order": "none"}, "notes_on_the_results": {"notes": ["Charges from +1 to −1 were calculated, in a supercell of 120 atoms whose images lie 12.4 Å apart. There, at one mean-value k-point, away from Γ, VASP relaxed 13 defect structures with PBEsol, and then, with r²SCAN, the best at each charge that the defect held. A relaxation stops, often at its first step in the second functional, once it is predicted to gain under 4 meV more in the first or 8 meV in the second, and that gain is counted. One that runs out of steps may have up to 50 meV left. The size correction (after Kumagai and Oba) uses a static permittivity of 7.4 to 13.1 by axis. Of three sites it is on the one that is lowest at a charge of −1, by 0.48 and 1.52 eV in PBEsol. Its other charges were started only there, and on another site its levels may differ. Of the seven sites that O has, only three were calculated.", "VASP then ran HSE06 on three of the defect's structures and on the perfect cell, with the atoms held. Those are the states that were stable in r²SCAN or might become so, and the hybrid hasn't tested any other charge. The valence-band top is the perfect cell's highest level, moved by r²SCAN's step from its k-point to the true top, and the gap of 6.7 eV is HSE06's by our DFT code.", "As the Fermi level rises through the gap, the defect's charge goes from +1 to 0, then −1. (+1/0) lies 1.21 eV above the valence-band top and 5.53 eV below the conduction-band bottom. (0/−1) lies 2.41 eV above the valence-band top and 4.32 eV below the conduction-band bottom.", "Counting from the valence-band top, the study from r²SCAN's energies, in the same gap, has (+1/0) at 1.35 eV; (0/−1) at 2.49 eV.", "At a charge of −1, it has 2 Si at 1.65 Å and 1 Ca at 2.50 Å, where O had 2 Si at 1.64 Å. At a charge of 0, with one unpaired electron and 72% of the atoms' spin on one N, it has 2 Si at 1.70 Å, where O had 2 Si at 1.64 Å. At a charge of +1, with two unpaired electrons and 69% of the atoms' spin on one N, it has 2 Si at 1.75 Å, where O had 2 Si at 1.64 Å.", "At a charge of +1, HSE06 leaves a force of 0.7 eV/Å, net of any in the perfect cell, on an atom, so that state might gain up to some tenths of an eV by relaxing.", "In the study in r²SCAN, the last hole at a charge of +1 is bound hardly more deeply, if at all, than one that traps itself in the perfect crystal, which gains 1.36 eV with its self-interaction avoided. So it may belong or pass to the host, and that charge may not be stable. HSE06 often makes so wide a gap too narrow, by a few tenths of an eV or, in the widest, by over 2 eV, so levels may lie further from one edge or both than is given, and one just inside the true gap may be missed."], "on_the_method": {"known_error": "Only two deep acceptors' levels were checked, which were 0.06 and 0.13 eV deeper than measured."}}, "run_times": {"this_property": ["Our DFT code, r²SCAN single point (60 atoms, 16 k-points): 8 s on 16 vCPUs (AMD EPYC).", "Our DFT code, HSE06 single point with band energies (60 atoms, 12 k-points, bands at 3 k-points): 5.2 min on 32 vCPUs (Intel Xeon).", "Our DFT code, r²SCAN single point with band energies (60 atoms, 36 k-points, bands at 4 k-points): 39 s on 16 vCPUs (Intel Xeon).", "Our DFT code, r²SCAN DFPT Γ-point phonons, permittivity and Born charges with their ground state (60 atoms, 16 k-points, further k-points of its own for the field's response): 7.2 min on 16 vCPUs (Intel Xeon).", "pydefect, finite-size charge corrections, 14 runs: 2 to 4 s each on 4 vCPUs, summing to 37 s.", "Its runs, timed or not, include those on the perfect crystal, and the semilocal search for the defect's structures."]}}